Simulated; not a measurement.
{"material": "amorphous Ti₄₈Ni₃₇Zr₁₅", "family": "amorphous metals", "design": {"base": "Ti", "second": "Zr", "second_percent": 15, "third": "Ni", "third_percent": 37, "fourth": null, "fourth_percent": 0}, "nominal_atomic_percent": {"Ni": 37.0, "Ti": 48.0, "Zr": 15.0}, "method": "One cell of this glass, which learned potentials quenched from the melt and DFT then relaxed. One cell's values scatter about the glass's. So fast a quench leaves more disorder than a real glass has, and the composition may really crystallise or unmix. VASP then calculated the cells in r²SCAN at one k-point, without spin. A cell counts as relaxed if no force is over 0.15 eV/Å. For the moduli, our DFT code relaxed the atoms of this cell further, to a tolerance of 0.01 eV/Å, in r²SCAN at one k-point, at VASP's volume and with spin treated as in VASP. Atoms moved by up to 0.25 Å, so the moduli are of a slightly different structure from the other values'. Our DFT code then relaxed the atoms again under each of six strains, at ±1%. A cell gives no moduli if an atom then moves by over 0.15 Å. One k-point is coarse for a metal, so a finer mesh could move the moduli either way. The moduli are Voigt's averages, an upper bound. Neighbours are counted within the mean of their solid-angle shells, and their means are over the atoms. The mean bond length averages each kind of bond's median. The formation energy is from the elements' crystals and molecules, whose runs had their own cutoff and k-meshes, with no correction.", "check_against_measurements": {"summary": "Against measurements on amorphous metals, this method's mean error, and its root-mean-square error in a change, were: density 3% high and 9% (31 cases); Young's modulus 9% low and 17% (58 cases, and 2 with no value). Over amorphous materials of all sorts, they were 1% high and 2% for 50 bond lengths, and 1% high and 13% for 53 coordination numbers. No formation energy or thermal conductivity was compared. Magnetisations were compared almost only for alloys rich in Fe, Co and Ni. The spins start parallel, so a dilute alloy can keep a moment here and really be no ferromagnet, as Co₄₅Y₅₅ did, with 0.12 T. Moduli for which DFT relaxed the atoms under strain, as here, weren't compared with measurements. In those that were, a learned potential proposed how the atoms shift, which relaxes them less fully, and so gives stiffer values. So this record's method is probably further below measured moduli, on average, than that comparison shows.", "properties": {"density": {"bar": "missed, with an error in a change of 9%, against a bar of 5.5% and 80% for predicting no change", "least_change_taken_as_resolved": "10%"}, "Young's modulus": {"bar": "unchecked", "least_change_taken_as_resolved": "22%"}}}, "atoms_in_the_cell": {"Ni": 37, "Ti": 48, "Zr": 15}, "density_g_per_cm3": 6.293, "youngs_modulus_gpa": 86.735, "mean_coordination": 12.2, "mean_bond_length_angstrom": 2.799, "formation_energy_ev_per_atom": -0.202, "bulk_modulus_gpa": 135.003, "shear_modulus_gpa": 31.134, "failures": [], "structure_from_the_learned_potential": {"cubic_cell_side_angstrom": 11.564, "positions_angstrom": {"Ni": [[2.187, 11.228, 10.37], [3.751, 11.057, 0.874], [2.628, 6.855, 4.2], [6.163, 3.597, 7.302], [0.213, 10.621, 4.953], [6.16, 3.966, 0.265], [0.401, 2.606, 8.761], [7.127, 0.162, 4.503], [1.611, 4.756, 8.909], [0.574, 7.079, 7.833], [2.105, 5.474, 6.499], [2.095, 0.604, 5.708], [2.346, 3.654, 1.65], [4.773, 6.621, 1.352], [6.851, 7.77, 2.215], [11.451, 10.659, 2.246], [3.135, 11.165, 7.844], [8.431, 9.695, 5.636], [5.317, 6.839, 8.838], [8.913, 6.735, 1.339], [10.941, 2.343, 6.516], [6.194, 9.117, 9.887], [11.449, 4.657, 7.219], [9.376, 6.399, 10.341], [7.682, 0.341, 2.198], [6.942, 5.358, 2.15], [9.184, 10.593, 0.867], [6.117, 8.331, 6.159], [5.353, 2.291, 3.875], [6.059, 0.927, 0.394], [10.559, 8.676, 4.3], [9.11, 4.599, 2.893], [10.994, 5.68, 0.524], [10.796, 2.341, 11.169], [4.063, 9.062, 4.742], [9.27, 10.653, 8.246], [10.541, 8.52, 9.307]], "Ti": [[2.867, 6.896, 8.683], [1.205, 8.603, 3.329], [6.491, 9.484, 4.054], [3.987, 4.37, 8.079], [8.993, 2.264, 4.128], [7.355, 1.612, 8.437], [9.305, 0.559, 6.295], [6.988, 2.676, 2.116], [8.894, 4.368, 0.503], [10.403, 4.305, 9.51], [7.849, 11.024, 10.09], [10.669, 4.338, 4.885], [4.533, 4.354, 2.473], [9.759, 6.294, 7.779], [5.112, 0.16, 2.73], [8.048, 2.047, 11.051], [9.89, 1.366, 1.61], [4.314, 4.149, 5.378], [4.288, 1.683, 7.353], [4.393, 9.086, 8.035], [2.649, 2.131, 9.568], [9.817, 1.544, 8.944], [4.353, 11.399, 5.362], [6.503, 5.842, 6.756], [2.316, 11.008, 3.417], [0.08, 1.43, 4.226], [3.966, 6.967, 6.272], [0.502, 6.75, 10.271], [4.035, 2.129, 0.687], [11.425, 3.6, 2.26], [3.991, 8.795, 2.391], [9.518, 11.084, 3.758], [8.857, 8.605, 11.039], [11.102, 8.352, 0.892], [10.525, 9.039, 6.837], [7.197, 4.336, 4.479], [1.534, 9.242, 9.212], [8.866, 3.607, 6.871], [0.208, 6.77, 5.498], [6.683, 1.955, 5.81], [10.965, 6.337, 2.954], [8.944, 8.837, 2.513], [1.832, 2.988, 6.583], [5.359, 2.689, 9.854], [2.934, 2.096, 3.766], [1.799, 9.701, 0.799], [1.775, 4.659, 4.01], [1.035, 3.982, 11.2]], "Zr": [[6.415, 9.886, 0.867], [3.858, 8.354, 10.95], [2.032, 6.494, 1.418], [0.58, 0.101, 7.718], [4.753, 11.437, 9.952], [1.288, 1.118, 1.095], [6.587, 10.838, 7.2], [6.63, 6.69, 11.245], [7.505, 4.603, 9.321], [3.858, 4.974, 10.902], [8.603, 7.015, 4.955], [10.959, 10.985, 10.662], [5.456, 6.64, 4.01], [1.974, 9.194, 6.235], [7.795, 8.163, 8.205]]}}, "structure_relaxed_by_dft": {"cubic_cell_side_angstrom": 11.549, "positions_angstrom": {"Ni": [[1.991, 11.527, 10.213], [3.672, 11.152, 0.926], [2.543, 6.858, 4.202], [6.174, 3.592, 7.251], [0.226, 10.612, 4.94], [6.211, 4.128, 0.188], [0.53, 2.257, 9.153], [7.085, 0.095, 4.554], [1.56, 4.638, 8.84], [0.565, 7.094, 7.814], [2.118, 5.473, 6.491], [2.088, 0.682, 5.705], [2.389, 3.566, 1.488], [4.81, 6.533, 1.357], [6.845, 7.746, 2.235], [11.38, 10.708, 2.267], [3.176, 11.06, 7.803], [8.384, 9.676, 5.672], [5.308, 6.761, 8.811], [8.898, 6.76, 1.321], [10.862, 2.388, 6.832], [6.158, 9.092, 9.871], [11.438, 4.81, 7.016], [9.439, 6.383, 10.314], [7.598, 0.424, 2.302], [6.998, 5.371, 2.154], [9.044, 10.658, 0.861], [6.121, 8.284, 6.144], [5.534, 2.241, 3.666], [6.155, 0.818, 0.374], [10.519, 8.666, 4.252], [9.072, 4.507, 2.898], [11.018, 5.824, 0.504], [10.696, 2.396, 11.228], [4.046, 9.096, 4.751], [9.249, 10.613, 8.26], [10.582, 8.589, 9.248]], "Ti": [[2.849, 6.801, 8.69], [1.198, 8.631, 3.325], [6.42, 9.445, 4.084], [4.047, 4.376, 8.058], [8.887, 2.233, 4.102], [7.474, 1.686, 8.337], [9.308, 0.532, 6.328], [7.042, 2.781, 1.925], [9.078, 4.37, 0.486], [10.481, 4.218, 9.286], [7.748, 10.975, 10.059], [10.683, 4.237, 4.796], [4.556, 4.289, 2.48], [9.755, 6.309, 7.811], [5.058, 0.061, 2.764], [8.036, 2.017, 11.034], [9.873, 1.367, 1.656], [4.264, 3.978, 5.362], [4.248, 1.645, 7.422], [4.445, 8.994, 8.044], [2.841, 2.32, 9.691], [9.852, 1.459, 9.004], [4.298, 11.433, 5.366], [6.495, 5.848, 6.766], [2.243, 11.021, 3.384], [0.055, 1.434, 4.266], [3.951, 6.921, 6.227], [0.574, 6.883, 10.286], [4.224, 2.115, 0.732], [11.474, 3.56, 2.285], [3.978, 8.797, 2.395], [9.461, 11.081, 3.804], [8.883, 8.558, 11.029], [11.141, 8.508, 0.927], [10.531, 9.044, 6.784], [7.089, 4.345, 4.438], [1.637, 9.285, 9.232], [8.796, 3.754, 6.757], [0.192, 6.731, 5.425], [6.564, 1.898, 5.794], [10.884, 6.33, 2.863], [8.88, 8.889, 2.474], [1.715, 2.981, 6.712], [5.456, 2.62, 9.824], [2.938, 2.044, 3.658], [1.819, 9.699, 0.724], [1.847, 4.596, 4.045], [0.921, 4.068, 11.216]], "Zr": [[6.37, 9.842, 0.915], [3.79, 8.272, 10.963], [2.045, 6.438, 1.511], [0.612, 0.024, 7.673], [4.628, 11.346, 10.009], [1.265, 1.186, 1.031], [6.497, 10.859, 7.224], [6.619, 6.749, 11.191], [7.594, 4.571, 9.331], [3.838, 4.921, 10.943], [8.544, 6.992, 4.919], [10.929, 10.912, 10.683], [5.354, 6.589, 3.974], [1.967, 9.127, 6.223], [7.783, 8.218, 8.2]]}}, "run_times": ["tight r²SCAN relaxation in our DFT code, 6 runs (100 atoms): 38 to 96 s each on 16 vCPUs (AMD EPYC).", "r²SCAN relaxations in our DFT code at a strain of each sign, 32 runs (100 atoms): 73 to 294 s each on 16 vCPUs (AMD EPYC, Intel Xeon)."]}